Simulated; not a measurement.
{"formula": "Nb14MoZn", "space_group": "P4/mmm", "property": "relaxed structure and formation energy", "method": {"name": "r²SCAN", "program": "dft", "known_error": "On alloys and other crystals with few anions or none in our tests, it missed measured formation enthalpies by 0.05 eV per atom and volumes by 1.5% on average. Its competing phases and elements may have used any of our builds. Put on one zero, their energies agreed within 0.13 meV per atom in nine of ten, but about one magnetic run in fifty ended in another state."}, "notes": ["A learned potential took the relaxation's first steps, and DFT finished it. No distortion of lower symmetry was looked for, except any that an order of spins or orbitals brings, so the crystal may be unstable against one.", "The hull is built from a list of measured and predicted phases of these elements, in the same method. Most of those were relaxed by a learned potential and then loosely by DFT, which in a few left the potential's cell as it was.", "In our tests the cohesive energies of 22 transition metals missed by 0.4 eV per atom on average, and a compound carries its elements' errors in proportion.", "The states at the Fermi level are averaged over about 0.1 eV.", "A label such as Nb1 counts that element's sites, in the structure's order.", "The formation energy is relative to bcc Nb, bcc Mo and hcp Zn.", "Our list of phases has no other structure of this formula, so none was compared."], "values": {"formation_energy_eV_per_atom": -0.008, "energy_above_hull_meV_per_atom": 35, "cohesive_energy_eV_per_atom": 6.08, "band_gap_eV": 0.0, "states_at_fermi_level_per_eV_per_atom": 1.07, "unenhanced_sommerfeld_coefficient_mJ_per_K2_per_mol_of_atoms": 2.52, "density_g_per_cm3": 8.59, "volume_Å3_per_atom": 17.66, "magnetic_order": "none", "dimensions_of_bonding": 3, "is_polar": false, "nearest_neighbours_Å": {"Nb–Mo": 2.8, "Nb–Nb": 2.81, "Nb–Zn": 2.87}, "neighbours": {"Nb1": "12 Nb (8 at 2.81 and 4 at 3.27 Å) and 2 Mo at 3.29 Å", "Nb2": "12 Nb (8 at 2.88 and 4 at 3.27 Å) and 2 Zn at 3.29 Å", "Nb3": "10 Nb (8 at 2.84 and 2 at 3.29 Å), 2 Mo at 3.27 Å and 2 Zn at 3.27 Å", "Nb4": "14 Nb (8 at 2.85, 4 at 3.27 and 2 at 3.29 Å)", "Nb5": "1 Mo at 2.80 Å, 12 Nb at 2.81 to 3.34 Å and 1 Zn at 2.87 Å", "Mo": "14 Nb (8 at 2.80, 4 at 3.27 and 2 at 3.29 Å)", "Zn": "14 Nb (8 at 2.87, 4 at 3.27 and 2 at 3.29 Å)"}, "lowest_mixture_of_other_formulas": [{"formula": "Nb", "share_of_atoms": 0.696}, {"formula": "Nb2Mo", "space_group": "I4/mmm", "share_of_atoms": 0.188, "formation_energy_eV_per_atom": -0.1, "structure_is_from": "Alexandria"}, {"formula": "Nb6Zn7", "space_group": "R-3m", "share_of_atoms": 0.116, "formation_energy_eV_per_atom": -0.204, "structure_is_from": "the Materials Project"}], "energy_above_that_mixture_meV_per_atom": 35}, "structure": {"cell": {"a": 6.548, "c": 6.589}, "sites": [["Nb", "1a", 0, 0, 0], ["Nb", "1c", 0.5, 0.5, 0], ["Nb", "2e", 0, 0.5, 0.5], ["Nb", "2f", 0, 0.5, 0], ["Nb", "8r", 0.2452, 0.2452, 0.2512], ["Mo", "1b", 0, 0, 0.5], ["Zn", "1d", 0.5, 0.5, 0.5]], "relaxed_in": "r²SCAN", "before_relaxation": {"source": "a calculated one from the Alexandria database", "space_group": "P4/mmm", "cell": {"a": 6.585, "c": 6.624}, "sites": [["Nb", "1a", 0, 0, 0], ["Nb", "1c", 0.5, 0.5, 0], ["Nb", "2e", 0, 0.5, 0.5], ["Nb", "2f", 0, 0.5, 0], ["Nb", "8r", 0.2457, 0.2457, 0.2512], ["Mo", "1b", 0, 0, 0.5], ["Zn", "1d", 0.5, 0.5, 0.5]]}}, "notes_on_the_results": {"notes": ["No lower state came from starting with parallel or opposed spins."]}, "run_times": {"relaxation_and_ground_state": ["The learned potential PET-MAD, first guess at the structure, which DFT may not use (16 atoms): 11 s on 4 vCPUs (Intel Xeon).", "r²SCAN single point, 13 runs (16 atoms): from 20 s (36 k-points, spin-polarised) to 55 s (108 k-points, spin-polarised, light settings) on 4 vCPUs (Intel Xeon), summing to 8.2 min.", "r²SCAN single point (16 atoms, 686 k-points): 28 s on 16 vCPUs (Intel Xeon).", "r²SCAN relaxation, 2 runs (16 atoms): 14 s (128 k-points, 5 steps) and 37 s (686 k-points, 4 steps) on 16 vCPUs (Intel Xeon).", "r²SCAN single point with band energies (16 atoms, 150 k-points, bands at 98 k-points): 16 s on 16 vCPUs (Intel Xeon).", "Together these used 59 vCPU-minutes."]}}